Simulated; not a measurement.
{"formula": "Sc2ZnGa5", "space_group": "Pbam", "property": "relaxed structure and formation energy", "method": {"name": "r²SCAN", "program": "dft", "known_error": "On alloys and other crystals with few anions or none in our tests, it missed measured formation enthalpies by 0.05 eV per atom and volumes by 1.5% on average. Its competing phases and elements may have used any of our builds. Put on one zero, their energies agreed within 0.13 meV per atom in nine of ten, but about one magnetic run in fifty ended in another state."}, "notes": ["A learned potential took the relaxation's first steps, and DFT finished it. No distortion of lower symmetry was looked for, except any that an order of spins or orbitals brings, so the crystal may be unstable against one.", "The hull is built from a list of measured and predicted phases of these elements, in the same method. Most of those were relaxed by a learned potential and then loosely by DFT, which in a few left the potential's cell as it was.", "In our tests the cohesive energies of 22 transition metals missed by 0.4 eV per atom on average, and a compound carries its elements' errors in proportion.", "The states at the Fermi level are averaged over about 0.1 eV.", "A label such as Ga1 counts that element's sites, in the structure's order.", "The formation energy is relative to hcp Sc (ferromagnetic in r²SCAN, unlike the real metal; the moments lower that metal by about 40 meV per Sc atom), hcp Zn and α-Ga.", "Our list of phases has no other structure of this formula, so none was compared."], "values": {"formation_energy_eV_per_atom": -0.519, "energy_above_hull_meV_per_atom": 0, "cohesive_energy_eV_per_atom": 3.48, "band_gap_eV": 0.0, "states_at_fermi_level_per_eV_per_atom": 0.3, "unenhanced_sommerfeld_coefficient_mJ_per_K2_per_mol_of_atoms": 0.71, "density_g_per_cm3": 6.3, "volume_Å3_per_atom": 16.61, "magnetic_order": "none", "dimensions_of_bonding": 3, "is_polar": false, "nearest_neighbours_Å": {"Zn–Ga": 2.81, "Sc–Ga": 2.84}, "neighbours": {"Sc": "10 Ga at 2.84 to 2.87 Å and 2 Zn at 2.91 Å [cuboctahedron]", "Zn": "8 Ga (6 at 2.81 and 2 at 2.86 Å) and 4 Sc at 2.91 Å [cuboctahedron]", "Ga1": "4 Sc at 2.86 Å, 2 Zn at 2.86 Å and 6 Ga (4 at 2.87 and 2 at 2.90 Å) [cuboctahedron]", "Ga2": "2 Zn at 2.81 Å, 6 Ga (2 at 2.85, 2 at 2.87 and 2 at 2.93 Å) and 4 Sc (1 at 2.85, 1 at 2.86 and 2 at 2.87 Å) [cuboctahedron]", "Ga3": "1 Zn at 2.81 Å, 4 Sc (2 at 2.84 and 2 at 2.86 Å) and 7 Ga at 2.85 to 2.93 Å [cuboctahedron]"}, "shortest_distances_of_other_pairs_Å": {"Sc–Sc": 4.0}, "lowest_mixture_of_other_formulas": [{"formula": "ScGa3", "space_group": "Pm-3m", "share_of_atoms": 0.5, "formation_energy_eV_per_atom": -0.513, "structure_is_from": "the Materials Project"}, {"formula": "ScZnGa2", "space_group": "P4/mmm", "share_of_atoms": 0.5, "formation_energy_eV_per_atom": -0.504, "structure_is_from": "OQMD"}], "energy_above_that_mixture_meV_per_atom": -10}, "structure": {"cell": {"a": 5.724, "b": 11.439, "c": 4.057}, "sites": [["Sc", "4g", 0.2414, 0.3721, 0], ["Zn", "2b", 0, 0, 0.5], ["Ga", "2d", 0, 0.5, 0.5], ["Ga", "4g", 0.24, 0.1212, 0], ["Ga", "4h", 0.0035, 0.7539, 0.5]], "relaxed_in": "r²SCAN", "before_relaxation": {"source": "a calculated one from the Alexandria database", "space_group": "Pbam", "cell": {"a": 5.771, "b": 11.57, "c": 4.096}, "sites": [["Sc", "4g", 0.2406, 0.3717, 0], ["Zn", "2b", 0, 0, 0.5], ["Ga", "2d", 0, 0.5, 0.5], ["Ga", "4g", 0.2392, 0.1208, 0], ["Ga", "4h", 0.005, 0.7532, 0.5]]}}, "notes_on_the_results": {"notes": ["The relaxed crystal is itself among the listed phases, one from Alexandria.", "No lower state came from starting with parallel spins."]}, "run_times": {"relaxation_and_ground_state": ["The learned potential PET-MAD, first guess at the structure, which DFT may not use (16 atoms): 12 s on 4 vCPUs (Intel Xeon).", "r²SCAN single point, 4 runs (16 atoms): from 12 s (32 k-points, spin-polarised) to 41 s (150 k-points, spin-polarised, light settings) on 4 vCPUs (Intel Xeon), summing to 1.7 min.", "r²SCAN single point (16 atoms, 324 k-points): 16 s on 16 vCPUs (Intel Xeon).", "r²SCAN relaxation, 2 runs (16 atoms): 23 s (140 k-points, 5 steps) and 35 s (324 k-points, 4 steps) on 4 vCPUs (AMD EPYC).", "r²SCAN single point with band energies (16 atoms, 180 k-points, bands at 170 k-points): 24 s on 4 vCPUs (AMD EPYC 9R45).", "Together these used 17 vCPU-minutes."]}}